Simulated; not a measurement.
{"film": "amorphous In–Ga oxide (In:Ga = 1:5)", "defect": "an oxygen vacancy", "series": "Oxygen vacancies in amorphous In–Ga oxide (In:Ga = 1:5), from site to site", "method": "Plane-wave PAW DFT in our DFT code, at the one k-point (¼, ¼, ¼) and at the film's own fixed lattice. r²SCAN found the structures, with the middle of a smooth cutoff at 330 eV in the searches and then at 540 eV. HSE06, DD-PBE0 and HISS are single points at those structures, at 510 eV. DD-PBE0 has 1/ε∞ = 0.298 of exact exchange, by the film's calculated ε∞, and HISS is a double range-separated hybrid. An even number of electrons was relaxed without spin, and then tested for a lower magnetic state in r²SCAN, but in the hybrids only at saddles with a narrow gap. \"HSE06, relaxed\" is no single point, but has each structure converged again in HSE06. At each charge DFT relaxed starting structures about the site, and for a full shell that stayed there a learned potential proposed more. The lowest form at the site was taken, which needn't be the lowest in the cell. Where hops were searched, it then settled, step by step, into any lower minimum that it reaches with its electrons kept, either over less than 0.2 eV or, if that minimum is no hop away, by a way no higher than its lowest hop. Values are for the settled form unless they say otherwise. A vacancy lies at that O site of the perfect film which is left over when all O are matched to those by the least movement, so it can move while trapped electrons stay on some of the same metals. An ionised one often settles at another site, and its main level then includes that move. Annealing, which wasn't done, would let an ionised one find lower sites and the glass close up further about it, and so raise its levels. A formation energy has the Fermi level at the conduction edge, counts O from ½O₂ and H from ½H₂ at rest, and has Kumagai and Oba's correction for a charge's images. A level (q/q′) is the Fermi level at which those charges tie. Levels are counted from the same method's conduction edge in the perfect cell, with its atoms at rest, so a negative one is in the gap and a positive one in the band. That edge is at Γ, from a 2×2×2 mesh. Electrons that spread over more than a quarter of the atoms are the band's, and give no value. Atoms' shares and charges, lengths and harmonic wavenumbers are r²SCAN's. A free energy adds the ideal gas and three modes for each atom that comes or goes, and no other change in the film's vibrations or edges. To see whether the glass itself had relaxed, each full shell's form was undone, with any missing O put back in the best of up to 25 holes. A form one hop away wasn't, and may include such a gain. It's the end of one of the lowest few hops, and others may end lower. In, Ga and Zn count as bonded to O within 2.65, 2.35 and 2.5 Å, and to H within 2.45, 2.2 and 2.25. A bond to O is broken or made if it passes that by 0.15 Å on both sides. Coordinates are in Å from the O, the vacant site, the H or the middle of two H.", "film's_making": "The film is modelled by 8 cubic, periodic and stoichiometric cells of 180 atoms, with no surface and no hydrogen of their own. A learned potential cooled each from a melt, at 10 K/ps from 1,900 to 700 K, at no pressure. r²SCAN relaxed the cells to zero pressure, though a cube keeps a shear stress of about 1 GPa, and aged them: it put a vacancy (neutral, and +2) or a proton at each O, or a hydride beside each metal atom, relaxed, undid that and relaxed again, and kept any form that was over 0.04 eV lower with no O–O or metal–metal bond. A wider search can still find lower ones. A sputtered or ALD film isn't made so, and its structure may differ.", "known_errors": "At 34 sites r²SCAN's search was repeated with twice the effort and another seed. Of their 60 forms, 49 kept their energy within 0.05 eV. Seven came out lower, by up to 0.4 eV (about 30% of r²SCAN's gap), and four higher, by up to 0.75. Forms in five compositions were relaxed again in cells eight times as large, in r²SCAN at the lower cutoff and with no new search. Some bare vacancies then gave their electrons to the band, and fell by 0.4 to 1.5 eV (30% of r²SCAN's gap or more), so the small cell can hold forms that a film wouldn't. They were all three neutral ones whose filled level lay within 0.3 eV of the conduction edge, three of 13 from there to 0.7, and seven of nine at +1 within 0.6, but none of 13 deeper forms. With electrons kept at the defect, 39 levels moved by 0.05 eV (root mean square; 4% of that gap), and 81 formation energies by 0.06, but 20 others, in which more than five atoms move over 0.5 Å, by 0.18 (15%). At the same structures, 16 r²SCAN levels differed in VASP by 0.04 eV, and 40 formation energies by 0.07 (root mean squares; 3 and 5% of the gap). From each method's conduction edge, 29 levels lay on average 0.57 eV higher in r²SCAN than in the RPA with G₀W₀'s edge, and 0.40 higher in HSE06 (19 and 14% of G₀W₀'s gap). DD-PBE0's and HISS's differed from the RPA's by 2 and 5% of it (root mean squares), though their gaps are 17% wider. Where the ionised vacancy barely stays at its site, how far it settles depends on the search. ", "lab_check": "We found no measured thermodynamic level or formation energy of this defect in an amorphous film, so those and their trends with composition are unchecked. In crystalline ZnO, each method makes the vacancy deep, with no stable +1 charge, as is observed. Its filled level's depth there was 32% (1.0 eV) less than its absorption peak's energy in HSE06, which misses our bar of 0.8 eV, and 9 to 11% less in DD-PBE0 and HISS. With no bar set, 53 neutral vacancies' filled levels in amorphous InGaZnO₄ were compared with the mean optical depths of states in two sorts of transistor, which were put down to vacancies only by comparison with DFT. On average HSE06's were 17 and 31% too shallow, DD-PBE0's 36 and 13% too deep, and HISS's within 15%. HSE06's gap of amorphous InGaZnO₄ is 21% under measured ones, and DD-PBE0's and HISS's are 8 to 9% over.", "cell": {"atoms": "In12 Ga60 O108", "side_Å": 12.98, "film's_density_g/cm³": 5.5}, "site": "cell 8, site 131 (Ga3), an O that was chosen at random, apart from its cell's others", "that_O_in_the_perfect_film": {"its_metals_(and_how_many_O_each_has)": "Ga at 1.83 Å (4 O), Ga at 1.87 Å (4 O), Ga at 1.87 Å (4 O)", "Bader_charge_e": -1.32, "electron's_potential_energy_over_the_mean_at_O_eV": -0.43, "atoms_within_3.5_Å_xyz": "O 0.00 0.00 0.00; Ga 0.55 -1.48 0.92; Ga -0.35 0.10 -1.83; Ga 0.92 1.60 0.35; O 1.36 1.70 -1.41; O -2.60 -0.49 0.79; O 0.71 -2.72 -0.48; O 1.37 1.49 2.07; O -1.67 -1.27 -2.05; O -1.45 1.65 -2.03; O 2.37 -1.50 1.10; O -0.31 2.98 0.38; O -0.37 -1.94 2.40; O 0.88 -0.44 -3.12; Ga -3.13 -1.24 -0.87"}, "cell's_gap_eV": {"r²SCAN": 1.92, "HSE06": 3.04, "DD-PBE0": 4.22, "HISS": 4.04, "HSE06, relaxed": 3.08}, "calculated_static_permittivity_in_the_correction": 11.8, "charges": [{"charge": "+2", "starting_structures": "27, of which 3 went to another place or bonding", "has_settled_at_another_O_site": {"its_metals_(and_how_many_O_each_has)": "Ga at 1.81 Å (4 O), Ga at 1.82 Å (4 O)", "Bader_charge_e": -1.32, "electron's_potential_energy_over_the_mean_at_O_eV": 0.22}, "from_the_chosen_site_Å": 2.59, "film's_change": {"furthest_move": "Ga by 2.06 Å", "move_over_0.5_Å": "7 Ga and 13 O", "bonds_broken": "2 In–O and 7 Ga–O", "bonds_made": "3 In–O and 7 Ga–O"}, "atoms_within_3.5_Å_xyz": "O -0.66 -1.28 0.61; Ga 2.35 0.23 -1.35; Ga -1.45 -0.93 2.13; O -1.86 0.90 1.87; Ga -1.27 -2.55 -0.45; Ga -2.39 1.60 0.19; O 1.59 1.86 -1.63; O -0.36 -2.19 -1.98; O 2.98 -0.17 0.26; O -1.21 2.85 -0.32; Ga 0.34 3.12 -1.20; O -3.32 0.22 -0.59", "formation_energy_eV": {"r²SCAN": 2.96, "HSE06": 3.22, "DD-PBE0": 4.2, "HISS": 4.15, "HSE06, relaxed": 3.29}, "of_which_the_images'_correction_in_r²SCAN_eV": 0.15, "formation_energy_at_the_chosen_site,_before_it_settles_eV": {"r²SCAN": 3.8, "HSE06": 4.16, "DD-PBE0": 5.27, "HISS": 5.49, "HSE06, relaxed": 4.2}}, {"charge": "+1", "starting_structures": "4, of which 1 gave electrons to the conduction band", "trapped_electrons": {"of_the_highest_filled_level": "Ga with 4 O has 21% (and gains 0.34 e), Ga with 3 O has 19% (and gains 0.30 e)", "closest_of_those_metals": "Ga–Ga at 2.69 Å, against 2.93 in the perfect film"}, "film's_change": {"furthest_move": "Ga by 2.05 Å", "move_over_0.5_Å": "7 Ga and 11 O", "bonds_broken": "2 In–O and 5 Ga–O", "bonds_made": "4 In–O and 5 Ga–O"}, "trapped_electrons'_Kohn–Sham_level_eV": {"r²SCAN": -0.83, "HSE06": -1.41, "DD-PBE0": -2.46, "HISS": -2.01, "HSE06, relaxed": -1.67}, "formation_energy_eV": {"r²SCAN": 3.96, "HSE06": 4.11, "DD-PBE0": 4.71, "HISS": 4.98, "HSE06, relaxed": 4.14}, "of_which_the_images'_correction_in_r²SCAN_eV": 0.07}, {"charge": "0", "starting_structures": "24", "trapped_electrons": {"of_the_highest_filled_level": "Ga with 3 O has 22% (and gains 0.72 e), Ga with 3 O has 16% (and gains 0.49 e)", "closest_of_those_metals": "Ga–Ga at 2.48 Å, against 2.93 in the perfect film"}, "film's_change": {"furthest_move": "Ga by 2.01 Å", "move_over_0.5_Å": "5 Ga and 7 O", "bonds_broken": "1 In–O and 4 Ga–O", "bonds_made": "3 In–O and 3 Ga–O"}, "atoms_within_3.5_Å_xyz": "Ga 0.70 1.27 0.14; Ga 0.03 -0.56 -1.40; O -2.23 -0.45 0.79; O 1.10 1.29 1.98; O 0.84 -2.33 -1.14; O -1.62 -1.35 -1.95; O -0.40 2.86 0.28; O 1.95 2.02 -0.94; O 2.07 -1.98 1.34; O 0.91 -0.30 -3.08; Ga -3.06 -1.16 -0.80; O -1.91 1.97 -2.05", "trapped_electrons'_Kohn–Sham_level_eV": {"r²SCAN": -1.34, "HSE06": -2.09, "DD-PBE0": -3.17, "HISS": -2.78, "HSE06, relaxed": -2.11}, "formation_energy_eV": {"r²SCAN": 3.17, "HSE06": 2.95, "DD-PBE0": 2.98, "HISS": 3.21, "HSE06, relaxed": 2.95}}], "level_(+2/0)_from_the_conduction_edge_eV": {"r²SCAN": 0.1, "HSE06": -0.14, "DD-PBE0": -0.61, "HISS": -0.47, "HSE06, relaxed": -0.17}, "stable_charge_at_the_conduction_edge,_before_any_hop": {"r²SCAN": "+2", "HSE06": "0", "DD-PBE0": "0", "HISS": "0", "HSE06, relaxed": "0"}, "those_methods_agree_on_it": false, "levels_with_every_charge_at_the_chosen_site_eV": {"(+2/0)": {"r²SCAN": -0.32, "HSE06": -0.61, "DD-PBE0": -1.14, "HISS": -1.14, "HSE06, relaxed": -0.62}, "(+2/+1)": {"r²SCAN": 0.15, "HSE06": -0.05, "DD-PBE0": -0.56, "HISS": -0.51, "HSE06, relaxed": -0.06}, "(+1/0)": {"r²SCAN": -0.79, "HSE06": -1.17, "DD-PBE0": -1.73, "HISS": -1.77, "HSE06, relaxed": -1.19}}, "correlation_energy_U_there,_the_second_electron's_level_less_the_first's_eV": {"r²SCAN": -0.94, "HSE06": -1.12, "DD-PBE0": -1.16, "HISS": -1.27, "HSE06, relaxed": -1.13}, "notes": ["At charge +2, the film doesn't go back once the defect is undone, but in r²SCAN stays 0.31 eV over where it began.", "At charge 0, the film doesn't go back once the defect is undone, but in r²SCAN stays 0.27 eV over where it began."], "note_on_the_runs": "A run of rough relaxations has up to four, with the time of all and the steps of the longest.", "run_times": ["rough r²SCAN relaxations of a search, in our DFT code, 6 runs (179 to 180 atoms): 34 to 754 s each on 8 vCPUs (AMD EPYC).", "relaxations with a learned potential, and not DFT, 2 runs (179 atoms): 7 to 9 s each on one shared H100.", "rough r²SCAN relaxations of a search, in our DFT code, 41 runs (179 to 180 atoms): 110 to 2,665 s each on 4 vCPUs (AMD EPYC, Intel Xeon).", "r²SCAN relaxation and single point, in our DFT code, 7 runs (179 to 180 atoms): 196 to 702 s each on 8 vCPUs (AMD EPYC, Intel Xeon).", "single points in HSE06, DD-PBE0, HISS, with the search for lower states, in our DFT code, 5 runs (179 to 180 atoms): 39 to 150 s each on one H100.", "HSE06 relaxation and single point, in our DFT code, 5 runs (179 to 180 atoms): 23 to 59 s each on one H100.", "the molecule O₂ in each method, in our DFT code (2 atoms): 52 s on one H200.", "r²SCAN force constants by finite differences, in our DFT code (180 atoms): 229 s on 8 vCPUs (AMD EPYC).", "single points in r²SCAN, HSE06, DD-PBE0, HISS, with the search for lower states, in our DFT code (180 atoms): 133 s on one H100.", "single points in HSE06, with the search for lower states, in our DFT code (180 atoms): 40 s on one H100."]}